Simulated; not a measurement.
{"molecule": "AlMe(hfac)", "what": "The cross section and rate for the ionisation of (hexafluoroacetylacetonato)(methyl)aluminium by electrons, with its polarisability, in the gas", "formula": "C6H4AlF6O2", "ligands": {"Me": "methyl", "hfac": "hexafluoroacetylacetonato"}, "about": "Each species is calculated as one molecule in vacuum, in its lowest form found. Molecules are chosen to fill series, and some have never been made.", "series": ["The ions of MMe(hfac), in the gas", "The ions of AlMeX, in the gas", "The ions of AlMeₙ(hfac), in the gas"], "method": {"structure": "The lowest form found of the neutral, a doublet, from starts that the learned potential OrbMol-v2 proposed. It was relaxed in ωB97X-D3(BJ), in PySCF.", "cross_section": "The binary-encounter-Bethe (BEB) model of Kim and Rudd (Phys. Rev. A 50, 3954), a formula with no fitted constant, on the binding and kinetic energies of Hartree–Fock orbitals from PySCF 2.15.1. Those are in def2-TZVP. The level with the largest share (100%) of the orbital that ωB97X-D3(BJ)'s ion lacks is moved to ωB97M-V's vertical ionisation energy, as is any that lies above that, and the others keep Hartree–Fock's energies, which are often too deep. The rates depend strongly on those levels, so they're rougher than the peak. It's the total over all the ions that a collision gives, but leaves out excitation followed by autoionisation. Orbitals of like energies are listed together. Atoms beyond Ne have that basis uncontracted, and SBKJC core potentials, after Huo and Kim (Chem. Phys. Lett. 319, 576). Ionisation from those cores is left out.", "on_G₀W₀'s_levels": "The same sum, on ωB97X-D3(BJ)'s orbitals in that basis, with their binding energies from PySCF's G₀W₀ (density-fitted, by analytic continuation), and with no level moved. Each estimates a band of the photoelectron spectrum, without spin–orbit coupling, though beyond about 20 eV a real band often breaks up into satellites. Levels that DFT puts deeper than 40 eV only keep DFT's energies, and are marked so. A level's make-up is Löwdin's, in the free atoms' orbitals. Each spin has levels of its own, which only roughly stand for the ion's multiplets.", "dipole_and_polarisability": "ωB97M-V without its VV10 term, in PySCF, with all electrons in x2c-TZVPPall and diffuse functions. The polarisability is the electronic part alone, from the dipole in small static fields."}, "checks_against_measurements": ["On 13 measured peak cross sections of main-group molecules (etchants, CO2 and halides of Si, Ga, Ge and Sn), BEB on Hartree–Fock's levels is off by a mean of 1.54 Å² (20.6%), and it misses the limits that were set beforehand (20% in values, 50% in their differences, and 85% of those with the right sign). Its mean signed error is -9.8%, and its largest is 3.71 Å². Its differences between related molecules are 38% off, and 10 of the 11 that are clearly not zero have the right sign. On those 13, BEB on G₀W₀'s levels is off by 22.7%, and misses the limits too. On 7 more (alcohols, oxides of nitrogen and C2H2), which are too few to judge, the two are off by 12.5% and 20.6%, or 16.1% and 19.5% with a rough value for SiMe4.", "The rates, and the cross sections away from the peak, aren't checked.", "On 240 measured photoelectron bands up to 20 eV, of 50 small closed-shell molecules with no metal (matched in order), G₀W₀ is off by a mean of 0.24 eV (1.6%) and at most 1.0 eV, which passes the limit of 3% that was set beforehand. On 58 measured first bands of closed shells, many with heavy atoms, G₀W₀ is off by a mean of 0.15 eV (1.3%) and at most 0.5 eV, which passes the limit of 3% that was set beforehand. Radicals' aren't checked.", "On 16 measured polarisabilities (of hydrides, halides, three metallocenes and OsO4), ωB97M-V is off by a mean of 0.31 Å³ (3.6%), which passes the limit of 6% that was set beforehand, as do its trends. It had no case like this one, so this counts as unchecked."], "vertical_ionisation_energy_eV": {"ωB97M-V": 7.38, "PBE0-D3(BJ)": 7.45, "r²SCAN-D4": 7.37, "B2GP-PLYP-D3(BJ)": 7.31}, "Hartree–Fock_orbitals_[binding_eV,kinetic_eV,electrons]": [[9.1, 49.9, 1, "moved to the ionisation energy"], [11.5, 36.6, 1], [12.2, 44.6, 1], [13.1, 27.5, 2], [13.8, 65.8, 2], [15.0, 55.6, 3], [15.7, 26.2, 4], [16.1, 45.1, 1], [16.5, 63.9, 4], [16.7, 69.4, 1], [17.5, 61.6, 1], [17.6, 94.3, 4], [18.0, 88.4, 8], [18.6, 54.6, 2], [18.8, 70.3, 2], [19.3, 82.9, 6], [19.7, 70.4, 2], [21.0, 55.0, 2], [21.0, 65.8, 2], [22.3, 74.1, 8], [23.5, 59.9, 2], [24.6, 68.9, 2], [26.0, 32.2, 2], [26.8, 67.8, 2], [27.9, 64.5, 1], [28.6, 60.2, 1], [30.1, 49.8, 2], [37.9, 70.3, 3], [38.6, 67.0, 1], [44.4, 105.2, 8], [46.9, 91.2, 4], [307.2, 435.9, 8], [313.3, 436.5, 4], [560.3, 794.4, 4], [716.6, 1013.4, 12]], "BEB_cross_section_Å²": {"8 eV": 0.0607, "10 eV": 0.265, "12 eV": 0.471, "15 eV": 1.11, "20 eV": 3.55, "30 eV": 9.62, "50 eV": 16.4, "70 eV": 19.1, "100 eV": 20.0, "200 eV": 17.8, "500 eV": 11.4, "1000 eV": 7.19}, "its_peak": {"eV": 102, "Å²": 20.0}, "BEB_rate_coefficient_for_Maxwellian_electrons_m³_per_s": {"kT = 2 eV": {"value": 3.3e-16, "with_the_methods'_highest_and_lowest_ionisation_energies": [3.2e-16, 3.4e-16]}, "kT = 3 eV": {"value": 2.2e-15, "with_the_methods'_highest_and_lowest_ionisation_energies": [2.2e-15, 2.2e-15]}, "kT = 5 eV": {"value": 1.5e-14, "with_the_methods'_highest_and_lowest_ionisation_energies": [1.5e-14, 1.5e-14]}, "kT = 10 eV": {"value": 9.5e-14, "with_the_methods'_highest_and_lowest_ionisation_energies": [9.5e-14, 9.6e-14]}}, "on_G₀W₀'s_levels": {"G₀W₀_levels_[binding_eV,kinetic_eV,electrons,make-up]": [[7.6, 52.2, 1, "67% C 2p, 23% O 2p"], [10.4, 40.6, 1, "65% C 2p, 28% O 2p"], [11.0, 45.3, 1, "55% C 2p, 35% O 2p"], [12.1, 68.6, 2, "62% O 2p, 21% C 2p"], [12.6, 32.2, 2, "66% C 2p"], [13.4, 59.2, 3, "58% O 2p, 20% C 2p"], [14.3, 69.1, 1, "55% O 2p, 32% F 2p"], [14.6, 73.7, 3, "52% F 2p, 21% O 2p"], [14.7, 65.9, 1, "46% F 2p, 26% O 2p"], [14.8, 73.1, 1, "58% F 2p, 20% C 2p"], [15.1, 31.0, 2, "56% C 2p, 34% H 1s"], [15.1, 96.1, 4, "100% F 2p"], [15.2, 35.3, 1, "50% C 2p, 30% H 1s"], [15.2, 56.0, 2, "42% F 2p, 32% C 2p"], [15.5, 65.6, 1, "50% F 2p, 24% O 2p"], [15.6, 86.4, 6, "87% F 2p"], [15.9, 66.7, 1, "52% F 2p, 23% O 2p"], [16.6, 68.9, 1, "66% F 2p"], [16.7, 52.7, 2, "28% O 2p, 26% C 2p"], [16.7, 82.8, 7, "93% F 2p"], [17.4, 56.4, 2, "42% C 2p, 34% O 2p"], [18.4, 62.5, 2, "34% F 2p, 30% C 2p"], [18.9, 54.6, 2, "32% O 2p, 24% C 2p"], [20.1, 74.5, 8, "69% F 2p"], [21.0, 61.1, 2, "40% F 2p, 31% C 2p"], [21.9, 72.6, 2, "48% F 2p"], [23.3, 35.6, 2, "50% C 2s, 35% H 1s"], [23.6, 66.0, 2, "30% F 2p, 26% C 2s"], [24.6, 63.2, 2, "30% C 2s, 29% C 2p"], [25.7, 51.0, 2, "52% C 2s, 25% C 2p"], [32.1, 70.9, 3, "63% O 2s"], [32.7, 67.3, 1, "58% O 2s"], [37.9, 105.5, 8, "82% F 2s"], [40.6, 89.4, 4, "68% F 2s, 20% C 2s"], [281.2, 435.5, 8, "99% C 1s", "DFT's"], [286.6, 435.9, 4, "100% C 1s", "DFT's"], [523.9, 793.8, 4, "100% O 1s", "DFT's"], [674.7, 1012.8, 12, "100% F 1s", "DFT's"]], "BEB_cross_section_Å²": {"8 eV": 0.0346, "10 eV": 0.22, "12 eV": 0.52, "15 eV": 1.49, "20 eV": 5.24, "30 eV": 12.6, "50 eV": 20.1, "70 eV": 22.9, "100 eV": 23.8, "200 eV": 20.7, "500 eV": 13.2, "1000 eV": 8.26}, "its_peak": {"eV": 97, "Å²": 23.8}, "BEB_rate_coefficient_for_Maxwellian_electrons_m³_per_s": {"kT = 2 eV": 3.7e-16, "kT = 3 eV": 2.8e-15, "kT = 5 eV": 2e-14, "kT = 10 eV": 1.2e-13}, "agreement": "Its first level, at 7.60 eV, is 3% above ωB97M-V's vertical ionisation energy. Its peak is 19% above that on Hartree–Fock's levels, and its rate at kT = 3 eV is 29% above theirs."}, "in_ωB97M-V": {"dipole_moment_D": 4.2, "mean_polarisability_Å³": 16.0}, "atoms_in_ωB97X-D3(BJ)_Å": "Al 0.000 0.000 0.000; C -1.624 0.086 -1.012; H -2.478 0.358 -0.373; H -1.841 -0.879 -1.498; H -1.546 0.846 -1.807; F 0.718 1.019 4.278; C 1.640 1.433 3.382; F 2.850 1.300 3.954; F 1.424 2.751 3.185; C 1.542 0.658 2.093; O 0.340 0.798 1.486; C 2.584 -0.121 1.598; C 2.510 -0.850 0.416; C 3.647 -1.696 -0.098; F 4.717 -1.646 0.716; F 4.048 -1.294 -1.323; F 3.285 -2.992 -0.215; O 1.423 -0.885 -0.392; H 3.510 -0.162 2.171", "run_times": ["ωB97X-D3(BJ) relaxations of a neutral species, with its vibrations, and its single points in four functionals and with spin–orbit coupling, and its ions at that structure, its Hartree–Fock orbitals and its dipole in small fields, in PySCF (19 atoms): 2,201 s on 16 vCPUs (AMD EPYC).", "ωB97X-D3(BJ) single points of a neutral and its cation, with the neutral's Hartree–Fock orbitals and G0W0 levels, in PySCF (19 atoms): 648 s on 16 vCPUs (Intel Xeon)."]}